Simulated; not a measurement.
{"formula": "La2Cu2Zn", "space_group": "Cmmm", "property": "relaxed structure and formation energy", "method": {"name": "r²SCAN", "program": "dft", "known_error": "On alloys and other crystals with few anions or none in our tests, it missed measured formation enthalpies by 0.05 eV per atom and volumes by 1.5% on average. Its competing phases and elements may have used any of our builds. Put on one zero, their energies agreed within 0.13 meV per atom in nine of ten, but about one magnetic run in fifty ended in another state."}, "notes": ["A learned potential took the relaxation's first steps, and DFT finished it. No distortion of lower symmetry was looked for, except any that an order of spins or orbitals brings, so the crystal may be unstable against one.", "The hull is built from a list of measured and predicted phases of these elements, in the same method. Most of those were relaxed by a learned potential and then loosely by DFT, which in a few left the potential's cell as it was.", "In our tests the cohesive energies of 22 transition metals missed by 0.4 eV per atom on average, and a compound carries its elements' errors in proportion.", "The states at the Fermi level are averaged over about 0.1 eV.", "The formation energy is relative to double hcp La, fcc Cu and hcp Zn."], "structure": {"cell": {"a": 4.093, "b": 14.441, "c": 3.865}, "sites": [["La", "4i", 0, 0.1221, 0], ["Cu", "4j", 0, 0.2977, 0.5], ["Zn", "2c", 0.5, 0, 0.5]], "relaxed_in": "r²SCAN", "before_relaxation": {"source": "a calculated one, made by putting other elements into a structure from the Materials Project or the Crystallography Open Database and relaxing it with the learned potential PET-OMat", "space_group": "C2/m", "cell": {"a": 8.458, "b": 7.487, "c": 7.524, "beta": 106.39}, "sites": [["La", "4i", 0.1799, 0, 0.7509], ["La", "4i", 0.3025, 0, 0.2443], ["Cu", "8j", 0.1008, 0.2618, 0.4035], ["Zn", "4g", 0, 0.2681, 0]]}}, "values": {"formation_energy_eV_per_atom": -0.228, "energy_above_hull_meV_per_atom": 21, "cohesive_energy_eV_per_atom": 3.65, "band_gap_eV": 0.0, "states_at_fermi_level_per_eV_per_atom": 0.75, "unenhanced_sommerfeld_coefficient_mJ_per_K2_per_mol_of_atoms": 1.78, "density_g_per_cm3": 6.84, "volume_Å3_per_atom": 22.84, "magnetic_order": "none", "dimensions_of_bonding": 3, "is_polar": false, "nearest_neighbours_Å": {"Cu–Cu": 2.47, "Cu–Zn": 2.92, "La–Cu": 3.04}, "neighbours": {"La": "6 Cu (4 at 3.04 and 2 at 3.19 Å), 4 Zn at 3.32 Å and 3 La (1 at 3.53 and 2 at 3.86 Å)", "Cu": "2 Cu at 2.47 Å (112° apart), 1 Zn at 2.92 Å and 6 La (4 at 3.04 and 2 at 3.19 Å)", "Zn": "2 Cu at 2.92 Å (180° apart) and 8 La at 3.32 Å"}, "shortest_distances_of_other_pairs_Å": {"Zn–Zn": 3.86}, "lowest_mixture_of_other_formulas": [{"formula": "LaCu2", "space_group": "P6/mmm", "share_of_atoms": 0.6, "formation_energy_eV_per_atom": -0.195, "structure_is_from": "the Materials Project"}, {"formula": "LaZn", "space_group": "Pm-3m", "share_of_atoms": 0.4, "formation_energy_eV_per_atom": -0.329, "structure_is_from": "the Materials Project"}], "energy_above_that_mixture_meV_per_atom": 21}, "notes_on_the_results": {"notes": ["The crystal's relaxation began in space group C2/m with 10 atoms in the primitive cell, and ended within 0.03 Å of the higher symmetry of space group Cmmm.", "Another structure of this formula, one from Alexandria in space group Immm, lies 10 meV per atom above the crystal.", "No lower state came from starting with parallel or opposed spins."]}, "run_times": {"relaxation_and_ground_state": ["The learned potential PET-MAD, first guess at the structure, which DFT may not use (10 atoms): 12 s on 4 vCPUs (Intel Xeon).", "r²SCAN single point, 14 runs: from 7 s (5 atoms, 270 k-points, light settings) to 26 s (10 atoms, 135 k-points, spin-polarised, light settings) on 4 vCPUs (AMD EPYC), summing to 3.6 min.", "r²SCAN single point, 10 runs (spin-polarised, light settings): from 11 s (10 atoms, 147 k-points) to 34 s (20 atoms, 96 k-points) on 16 vCPUs, summing to 3.1 min.", "r²SCAN relaxation, 3 runs (10 atoms): from 20 s (400 k-points, 4 steps) to 24 s (192 k-points, 7 steps) on 16 vCPUs (AMD EPYC), summing to 65 s.", "r²SCAN relaxation (5 atoms, 336 k-points, 3 steps): 11 s on 4 vCPUs (AMD EPYC).", "r²SCAN single point with band energies (5 atoms, 400 k-points, bands at 330 k-points): 16 s on 4 vCPUs (AMD EPYC).", "Together these used 84 vCPU-minutes."]}}